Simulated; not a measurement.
{"formula": "La2Ir2Cu", "space_group": "Immm", "property": "electric field gradients and quadrupole couplings", "method": {"name": "r²SCAN", "program": "dft", "known_error": "These runs use's own PAW data, which differ from the ground state's."}, "notes": ["The gradients are for atoms at rest. Vzz is the tensor's principal value of largest size. A coupling is the size of eQVzz/h, for the isotope's tabulated quadrupole moment Q (Stone, IAEA, INDC(NDS)-0833, 2021).", "Spin–orbit coupling is left out, which can move the gradients at and beside Ir. In our tests it moved some heavy elements' by next to nothing, and Bi's in Bi₂Se₃ by over half."], "caution": "Some of these results are doubtful; see the notes after them.", "structure": {"cell": {"a": 4.317, "b": 5.818, "c": 8.516}, "sites": [["La", "4i", 0, 0, 0.3042], ["Ir", "4g", 0, 0.247, 0], ["Cu", "2b", 0, 0.5, 0.5]], "relaxed_in": "r²SCAN", "starting_structure": "a calculated one from the Alexandria database"}, "values": {"sites": {"La": {"Vzz_1e21_V_per_m2": 8.73, "asymmetry": 0.01, "isotope": "139La", "quadrupole_coupling_size_MHz": 43.5, "highest_NQR_line_MHz": 9.31}, "Ir": {"Vzz_1e21_V_per_m2": 38.8, "asymmetry": 0.64, "Vzz_axis": "along c", "isotope": "191Ir", "quadrupole_coupling_size_MHz": 765, "highest_NQR_line_MHz": 408}, "Cu": {"Vzz_1e21_V_per_m2": 7.66, "asymmetry": 0.42, "isotope": "63Cu", "quadrupole_coupling_size_MHz": 40.7, "highest_NQR_line_MHz": 20.9}}}, "ground_state": {"method": "r²SCAN", "program": "dft", "energy_above_hull_meV_per_atom": 32, "magnetic_order": "none"}, "notes_on_the_results": {"notes": ["By Löwdin's projections in the DFT code, Ir's d orbitals hold 8.14 electrons, and dxy + dx²−y² − (dxz + dyz)/2 − dz² is −0.07, with z along the axis of Vzz. These counts move charge from anions to cations, so they compare only between sites with like neighbours, and to about 0.03 electron. A positive imbalance makes Vzz more positive, but uneven p orbitals, which aren't counted, often outweigh it.", "The gradient at Ir is less sure than the known error says.", "At La and Cu, a coarser mesh of k-points may change the gradient by up to a quarter, or by 0.04 × 10²¹ V/m² where it is small."]}, "run_times": {"this_property": ["r²SCAN single point with electric field gradients (5 atoms, 4,000 k-points): 2.5 min on 4 vCPUs (Intel Xeon).", "r²SCAN single point with electric field gradients on a coarser k-mesh as a check (5 atoms, 1,728 k-points): 42 s on 4 vCPUs (Intel Xeon).", "r²SCAN single point (5 atoms, 864 k-points): 22 s on 4 vCPUs (AMD EPYC).", "Together these used 14 vCPU-minutes."]}}